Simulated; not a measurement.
{"material": "amorphous Mg₀.₆Sc₀.₄O₀.₈₇N₀.₂₂ on GaN", "family": "amorphous insulators on GaN and silicon carbide", "design": {"channel": "GaN", "host": "Mg", "guest": "Sc", "share": 0.4, "nitrogen": 0.2}, "what": "one cell of amorphous Mg₀.₆Sc₀.₄O₀.₈₇N₀.₂₂", "formula": "Mg35Sc23N13O50", "method": "Quenched from the melt with the learned potential PET-MAD, which also gave the vibrations, and relaxed with its cell in r²SCAN (our DFT code). The gap with vibrations is from one snapshot, so its difference from the gap at rest is noisy. A gap is at Γ. It passes over one filled level for every 20 anions, and up to as many empty ones that are spread over fewer than ten atoms. The optical permittivity is from r²SCAN in VASP.", "check_against_measurements": {"summary": "Barriers for holes were compared with 18 photoemission values from three groups, mostly of simple oxides on GaN. A change of insulator within one group's values was 0.63 eV off, against 1.03 eV for predicting no change, but among the metal oxides alone it was hardly better than predicting no change. Barriers for electrons failed the same check (1.6 eV off, no better than no change), and oxynitrides, the interface's own dipole and the other properties are unchecked.", "properties": {"barrier for holes": {"bar": "missed, with an error in a change of 0.63 eV, where 0.5 was allowed and predicting no change gives 1.03", "least_change_taken_as_resolved": "0.65 eV"}}, "failed": {"barrier for electrons": "an error in a change of 1.63 eV, against a bar of 0.50 and 1.60 for predicting no change"}}, "known_limit": "Against 12 measured cases on GaN and SiC, ten of this method's conduction edges were within about 0.8 eV, as often high as low. MgO's was about 3 eV too low, and that of an oxide of Al and Ti 1.5 eV too high. So a change in the barrier for electrons between insulators was no better than predicting none.", "caveats": ["By our own rule, a cell is partly crystallised if its cations' strongest Bragg peak is over half a perfect crystal's. Glassy ones have 0.15 to 0.4 of it, and some lie between.", "The hybrid's gaps of these glasses can miss those of real films by about 2 eV either way. Silica's is 9.9 eV against a measured 8.9 (Afanas'ev and Stesmans, 2000), and MgO's barriers on GaN are 2.3 eV for holes and 0.1 for electrons, against a measured 1.2 and 2.8 (Supardan and colleagues, 2019)."], "quench_ps": 13.8, "partly_crystallised": false, "density_g_cm3": 3.218, "optical_permittivity_zz": 4.008, "gap_ev": {"r2scan": 2.772, "hse06": 3.516, "dielectric_dependent_pbe0": 4.236, "dielectric_dependent_pbe0_with_vibrations": 3.82}, "cations": {"Mg": {"anions_around": 4.457, "median_bond_angstrom": 2.051}, "Sc": {"anions_around": 5.522, "median_bond_angstrom": 2.129}}, "largest_force_left_ev_angstrom": 0.035, "structure_from_learned_potential": {"lattice_angstrom": [[11.398, 0.0, 0.0], [0.0, 11.398, 0.0], [0.0, 0.0, 11.398]], "sites_fractional": [["N", 0.24, 0.374, 0.4164], ["O", 0.0452, 0.5289, 0.8926], ["N", 0.1636, 0.9307, 0.9062], ["O", 0.1669, 0.1125, 0.7392], ["N", 0.9, 0.984, 0.9977], ["O", 0.564, 0.3676, 0.9819], ["O", 0.7485, 0.2021, 0.5326], ["Sc", 0.147, 0.7327, 0.3321], ["Sc", 0.8398, 0.3524, 0.5212], ["Sc", 0.902, 0.74, 0.1972], ["O", 0.249, 0.6845, 0.8494], ["N", 0.3565, 0.3652, 0.1565], ["O", 0.3121, 0.6234, 0.2902], ["O", 0.6797, 0.8414, 0.8728], ["Mg", 0.2277, 0.1766, 0.4599], ["N", 0.4261, 0.8894, 0.9133], ["Mg", 0.7598, 0.1117, 0.3872], ["Mg", 0.5198, 0.4601, 0.8296], ["Sc", 0.557, 0.9333, 0.7836], ["Sc", 0.9721, 0.9429, 0.3647], ["O", 0.571, 0.2298, 0.2186], ["Mg", 0.5712, 0.8682, 0.0293], ["Sc", 0.7276, 0.5841, 0.6641], ["Mg", 0.3113, 0.5444, 0.14], ["Mg", 0.0472, 0.3819, 0.0352], ["Sc", 0.1256, 0.4503, 0.2787], ["Mg", 0.5273, 0.1239, 0.5298], ["Sc", 0.1994, 0.5142, 0.8013], ["O", 0.9808, 0.4437, 0.4185], ["Mg", 0.3178, 0.9314, 0.5485], ["Mg", 0.3992, 0.6793, 0.945], ["Mg", 0.2368, 0.9931, 0.2735], ["Sc", 0.0513, 0.9185, 0.0507], ["O", 0.4347, 0.8533, 0.6634], ["Sc", 0.0345, 0.2197, 0.7032], ["Sc", 0.0046, 0.2135, 0.3557], ["Mg", 0.5198, 0.4055, 0.573], ["O", 0.811, 0.8722, 0.2728], ["O", 0.6563, 0.7305, 0.5394], ["N", 0.3154, 0.1998, 0.905], ["Mg", 0.8872, 0.8173, 0.587], ["O", 0.2944, 0.7196, 0.0854], ["Mg", 0.854, 0.8497, 0.8935], ["N", 0.0139, 0.79, 0.4552], ["O", 0.463, 0.5668, 0.5175], ["Mg", 0.3163, 0.5378, 0.436], ["Sc", 0.8712, 0.1406, 0.905], ["O", 0.065, 0.2372, 0.5253], ["N", 0.0644, 0.2943, 0.2068], ["Mg", 0.5336, 0.3851, 0.1507], ["Mg", 0.2947, 0.8916, 0.0431], ["O", 0.7957, 0.6257, 0.3258], ["Mg", 0.5007, 0.7003, 0.625], ["Mg", 0.8565, 0.4693, 0.2593], ["O", 0.1094, 0.0619, 0.3781], ["O", 0.0613, 0.8604, 0.227], ["O", 0.7768, 0.1911, 0.0541], ["Sc", 0.8929, 0.5819, 0.9936], ["Mg", 0.0612, 0.9524, 0.7467], ["O", 0.7641, 0.2803, 0.8294], ["O", 0.5061, 0.2833, 0.4543], ["Mg", 0.4127, 0.0636, 0.9374], ["Mg", 0.3836, 0.3003, 0.3301], ["O", 0.9208, 0.0784, 0.7309], ["O", 0.0176, 0.6166, 0.2621], ["O", 0.1888, 0.8714, 0.6469], ["Sc", 0.6826, 0.8627, 0.3992], ["Mg", 0.4981, 0.058, 0.2552], ["Mg", 0.1439, 0.6575, 0.0039], ["Sc", 0.115, 0.4229, 0.5485], ["O", 0.1562, 0.6015, 0.457], ["O", 0.1869, 0.0538, 0.1052], ["O", 0.2092, 0.3589, 0.6997], ["O", 0.1526, 0.5075, 0.0997], ["Sc", 0.2828, 0.8478, 0.7961], ["O", 0.3303, 0.1385, 0.3057], ["O", 0.3907, 0.9313, 0.1817], ["Mg", 0.6455, 0.6439, 0.1754], ["O", 0.571, 0.0983, 0.9042], ["Mg", 0.9657, 0.6348, 0.7531], ["O", 0.8169, 0.953, 0.4997], ["O", 0.9942, 0.7402, 0.0274], ["Sc", 0.3781, 0.3433, 0.9829], ["Sc", 0.626, 0.5957, 0.4186], ["O", 0.2887, 0.8516, 0.3834], ["O", 0.1126, 0.5817, 0.6707], ["Sc", 0.3135, 0.2183, 0.7199], ["N", 0.8187, 0.3019, 0.334], ["Mg", 0.1321, 0.726, 0.5804], ["O", 0.9504, 0.3794, 0.6607], ["N", 0.0177, 0.2501, 0.8996], ["Mg", 0.2255, 0.2123, 0.177], ["O", 0.6234, 0.9948, 0.135], ["Mg", 0.8816, 0.2571, 0.1657], ["Sc", 0.9447, 0.6201, 0.4374], ["O", 0.545, 0.6849, 0.0382], ["N", 0.6915, 0.4621, 0.5282], ["O", 0.5992, 0.0212, 0.3978], ["N", 0.8052, 0.5648, 0.8356], ["O", 0.614, 0.0649, 0.6753], ["O", 0.9462, 0.8159, 0.7493], ["O", 0.4897, 0.3237, 0.7239], ["Mg", 0.7827, 0.068, 0.6284], ["Mg", 0.6142, 0.2103, 0.7802], ["Mg", 0.7373, 0.3517, 0.9857], ["Mg", 0.7988, 0.0051, 0.1445], ["O", 0.8904, 0.0892, 0.2758], ["Mg", 0.6181, 0.149, 0.0633], ["O", 0.3516, 0.1069, 0.5711], ["N", 0.8684, 0.429, 0.0811], ["Sc", 0.1559, 0.1214, 0.925], ["O", 0.8779, 0.6425, 0.6], ["O", 0.7766, 0.6903, 0.0769], ["Sc", 0.6463, 0.3308, 0.3559], ["Sc", 0.3996, 0.7742, 0.2594], ["Mg", 0.6663, 0.67, 0.9074], ["O", 0.5704, 0.743, 0.3056], ["O", 0.3658, 0.4998, 0.905], ["Mg", 0.8989, 0.3964, 0.82], ["O", 0.6085, 0.4873, 0.2638], ["O", 0.5669, 0.612, 0.763]]}, "structure_after_r2scan": {"lattice_angstrom": [[11.458, -0.052, -0.099], [-0.052, 11.256, -0.027], [-0.099, -0.027, 11.471]], "sites_fractional": [["N", 0.2369, 0.3742, 0.418], ["O", 0.0428, 0.5255, 0.8946], ["N", 0.1625, 0.9287, 0.9079], ["O", 0.1665, 0.1113, 0.7408], ["N", 0.901, 0.9828, 0.9955], ["O", 0.5634, 0.3684, 0.9816], ["O", 0.7374, 0.2048, 0.5258], ["Sc", 0.1463, 0.7352, 0.3371], ["Sc", 0.8404, 0.3525, 0.521], ["Sc", 0.9039, 0.7408, 0.1968], ["O", 0.245, 0.6831, 0.8568], ["N", 0.3602, 0.3651, 0.1574], ["O", 0.3043, 0.6236, 0.2943], ["O", 0.6789, 0.8396, 0.8691], ["Mg", 0.2283, 0.178, 0.4609], ["N", 0.4258, 0.8858, 0.9147], ["Mg", 0.7637, 0.109, 0.3851], ["Mg", 0.5162, 0.4592, 0.8267], ["Sc", 0.5551, 0.933, 0.7836], ["Sc", 0.974, 0.9464, 0.3634], ["O", 0.5756, 0.2243, 0.2161], ["Mg", 0.5754, 0.8632, 0.0241], ["Sc", 0.7298, 0.5851, 0.6618], ["Mg", 0.311, 0.5427, 0.1459], ["Mg", 0.0454, 0.3826, 0.038], ["Sc", 0.1214, 0.4559, 0.281], ["Mg", 0.5294, 0.1243, 0.5291], ["Sc", 0.1951, 0.5117, 0.8055], ["O", 0.9811, 0.4417, 0.4205], ["Mg", 0.3162, 0.9308, 0.5519], ["Mg", 0.3981, 0.6793, 0.9482], ["Mg", 0.2352, 0.995, 0.2746], ["Sc", 0.0518, 0.9192, 0.0511], ["O", 0.4339, 0.8513, 0.6647], ["Sc", 0.0367, 0.2221, 0.705], ["Sc", 0.0061, 0.2203, 0.3568], ["Mg", 0.5232, 0.4059, 0.5724], ["O", 0.8131, 0.8729, 0.2706], ["O", 0.66, 0.7332, 0.5362], ["N", 0.3196, 0.1986, 0.9037], ["Mg", 0.8849, 0.8196, 0.5839], ["O", 0.3002, 0.7191, 0.0899], ["Mg", 0.8524, 0.8507, 0.8871], ["N", 0.0119, 0.7916, 0.4551], ["O", 0.4653, 0.5671, 0.5131], ["Mg", 0.3141, 0.5398, 0.4394], ["Sc", 0.8731, 0.1409, 0.903], ["O", 0.0632, 0.2381, 0.5285], ["N", 0.064, 0.2964, 0.2076], ["Mg", 0.5367, 0.3804, 0.1515], ["Mg", 0.2961, 0.8918, 0.0448], ["O", 0.7952, 0.628, 0.3243], ["Mg", 0.5049, 0.7017, 0.6211], ["Mg", 0.8456, 0.4684, 0.2558], ["O", 0.1103, 0.0654, 0.3788], ["O", 0.0645, 0.8625, 0.229], ["O", 0.7784, 0.1874, 0.0524], ["Sc", 0.8933, 0.5831, 0.9929], ["Mg", 0.0622, 0.9535, 0.7467], ["O", 0.7639, 0.2799, 0.8306], ["O", 0.5044, 0.2845, 0.4528], ["Mg", 0.4155, 0.062, 0.9395], ["Mg", 0.3805, 0.305, 0.3329], ["O", 0.9182, 0.0815, 0.7299], ["O", 0.0172, 0.6169, 0.2653], ["O", 0.1883, 0.8713, 0.649], ["Sc", 0.6839, 0.8626, 0.3933], ["Mg", 0.4979, 0.0587, 0.2546], ["Mg", 0.1455, 0.6572, 0.0072], ["Sc", 0.1143, 0.4254, 0.5508], ["O", 0.1549, 0.6027, 0.4625], ["O", 0.1861, 0.0568, 0.1041], ["O", 0.2063, 0.3578, 0.7015], ["O", 0.1528, 0.5087, 0.1028], ["Sc", 0.2801, 0.8454, 0.7992], ["O", 0.3291, 0.1415, 0.3072], ["O", 0.3872, 0.9335, 0.1857], ["Mg", 0.6471, 0.6454, 0.1733], ["O", 0.5713, 0.095, 0.9027], ["Mg", 0.9658, 0.6351, 0.7531], ["O", 0.8187, 0.9588, 0.495], ["O", 0.9972, 0.7391, 0.0314], ["Sc", 0.3795, 0.345, 0.9839], ["Sc", 0.6257, 0.5947, 0.4158], ["O", 0.2883, 0.8535, 0.3863], ["O", 0.1115, 0.5824, 0.6751], ["Sc", 0.3141, 0.2187, 0.7199], ["N", 0.8198, 0.3001, 0.3342], ["Mg", 0.126, 0.7267, 0.5836], ["O", 0.948, 0.3809, 0.6624], ["N", 0.0202, 0.2499, 0.9], ["Mg", 0.2247, 0.216, 0.18], ["O", 0.6247, 0.9882, 0.1338], ["Mg", 0.8823, 0.254, 0.1669], ["Sc", 0.9413, 0.6194, 0.4358], ["O", 0.5487, 0.6796, 0.0327], ["N", 0.6932, 0.4626, 0.526], ["O", 0.5992, 0.0197, 0.3954], ["N", 0.8071, 0.5691, 0.8335], ["O", 0.615, 0.0638, 0.6752], ["O", 0.9452, 0.818, 0.7465], ["O", 0.4896, 0.3218, 0.7206], ["Mg", 0.78, 0.0723, 0.6253], ["Mg", 0.6131, 0.2091, 0.7809], ["Mg", 0.7364, 0.3498, 0.9855], ["Mg", 0.8004, 0.0042, 0.1416], ["O", 0.8931, 0.091, 0.2732], ["Mg", 0.6209, 0.1429, 0.0625], ["O", 0.3525, 0.1073, 0.5738], ["N", 0.8674, 0.4291, 0.0807], ["Sc", 0.159, 0.1217, 0.9256], ["O", 0.8799, 0.642, 0.5981], ["O", 0.7784, 0.6911, 0.0761], ["Sc", 0.6479, 0.3236, 0.3587], ["Sc", 0.3963, 0.7752, 0.2614], ["Mg", 0.6663, 0.6665, 0.9033], ["O", 0.5682, 0.7414, 0.3025], ["O", 0.3648, 0.4978, 0.8993], ["Mg", 0.899, 0.3976, 0.821], ["O", 0.6151, 0.4834, 0.2634], ["O", 0.5698, 0.6077, 0.7559]]}, "run_times": ["r²SCAN and HSE06 on the channel's crystal in our DFT code (4 atoms): 11 s on 16 vCPUs (Intel Xeon).", "melt, quench and vibrations of the glass with PET-MAD, 6 runs (121 atoms): 1,007 to 1,091 s each on 4 vCPUs (Intel Xeon).", "r²SCAN relaxation of the glass in our DFT code, 6 runs (121 atoms): 103 to 724 s each on 16 vCPUs (AMD EPYC, Intel Xeon).", "levels of the glass in our DFT code, once with HSE06 and twice with dielectric-dependent PBE0, 6 runs (121 atoms): 276 to 808 s each on 16 vCPUs (AMD EPYC, Intel Xeon).", "melt and quench of the insulator on the channel with PET-MAD, 10 runs (306 atoms): 1,186 to 3,599 s each on 16 vCPUs (AMD EPYC).", "r²SCAN relaxation of the stack in our DFT code, 10 runs (396 atoms): 345 to 621 s each on 16 vCPUs (AMD EPYC, Intel Xeon)."]}